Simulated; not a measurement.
{"formula": "TlHgBr2F", "space_group": "P2_1/m", "property": "effective masses", "method": {"name": "r²SCAN+rVV10 without spin–orbit coupling or phonons, as the bare bands' conductivity masses, averaged over each edge's carriers at 300 K", "program": "The DFT code and BoltzTraP2 26.3.1", "known_error": "In our tests against HSE06 with spin–orbit coupling, r²SCAN's mean masses were 8% off for the electrons of 12 semiconductors and 13% off for the holes of nine, which were mostly too light."}, "notes": ["The layers lie in the bc plane.", "A carrier's mass is the harmonic mean over directions.", "The distance to the next band is the least at one k-point, among the states within 0.1 eV of the edge.", "Spin–orbit coupling on its heavy atoms can change the masses markedly.", "Coordinates of k are in the reciprocal axes of the conventional cell.", "The remaining notes are on the crystal's structure and ground state.", "Without spin–orbit coupling, the gap in r²SCAN+rVV10 of a halide of Tl or Pb is typically about 10% too narrow."], "structure": {"cell": {"a": 8, "b": 4.125, "c": 8.9, "beta": 106.77}, "sites": [["Tl", "2e", 0.2309, 0.25, 0.1005], ["Hg", "2e", 0.8412, 0.25, 0.3131], ["Br", "2e", 0.3934, 0.25, 0.7821], ["Br", "2e", 0.8781, 0.25, 0.6237], ["F", "2e", 0.8971, 0.25, 0.0748]], "relaxed_in": "r²SCAN+rVV10", "starting_structure": "a calculated one from the Alexandria database"}, "values": {"electron_mass_mₑ": 0.86, "electron_masses_by_direction_mₑ": {"along b": 0.51, "at 11° from a": 1.2, "at 11° from the normal to the ab plane": 1.5}, "electron_mass_within_layers_mₑ": 0.75, "electron_density_of_states_mass_mₑ": 2.3, "effective_density_of_conduction_states_at_300_K_per_cm3": 8.7e+19, "conduction_bottom_at": "near k = (0.37, 0, 0.37)", "distance_to_the_next_conduction_band_eV": 0.24, "hole_mass_mₑ": 2.2, "hole_masses_by_direction_mₑ": {"at 5° from c": 1.5, "along b": 2.3, "at 5° from the normal to the bc plane": 4.7}, "hole_mass_within_layers_mₑ": 1.8, "hole_density_of_states_mass_mₑ": 2.8, "effective_density_of_valence_states_at_300_K_per_cm3": 1.2e+20, "valence_top_at": "Γ", "distance_to_the_next_valence_band_eV": 0.14}, "ground_state": {"method": "r²SCAN+rVV10", "program": "dft", "energy_above_hull_meV_per_atom": 7, "magnetic_order": "none"}, "run_times": {"this_property": ["r²SCAN+rVV10 single point with band energies, 6 runs (10 atoms, 36 k-points): from 8 s (bands at 59 k-points) to 22 s (bands at 320 k-points) on 16 vCPUs (Intel Xeon), summing to 98 s.", "r²SCAN+rVV10 single point with band energies (10 atoms, 36 k-points, bands at 1 k-point): 9 s on 4 vCPUs (Intel Xeon).", "BoltzTraP2, band interpolation and Boltzmann transport (10 atoms, 5 bands, 736 irreducible k-points): 23 s on 4 vCPUs (Intel Xeon).", "Together these used 28 vCPU-minutes."]}}